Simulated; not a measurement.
{"formula": "K2NiTeO6", "space_group": "R3", "property": "effective masses", "method": {"name": "r²SCAN+U without spin–orbit coupling or phonons, as the bare bands' conductivity masses, averaged over each edge's carriers at 300 K", "program": "The DFT code and BoltzTraP2 26.3.1"}, "notes": ["A carrier's mass is the harmonic mean over directions.", "The distance to the next band is the least at one k-point, among the states within 0.1 eV of the edge.", "Spin–orbit coupling on its heavy atoms can change the masses markedly.", "Values are capped at 50 mₑ. A heavier mass is only rough, and the interpolation's noise can make it far too light.", "Coordinates of k are in the reciprocal axes of the conventional cell.", "The remaining notes are on the crystal's structure and ground state.", "In a compound of low-spin Fe, Co or Ni without moments, the gap in r²SCAN+U can be too wide as well as too narrow."], "caution": "Some of these results are doubtful; see the notes after them.", "values": {"electron_mass_mₑ": 3.8, "electron_masses_by_direction_mₑ": {"in the ab plane": 2.6, "along c": "over 50"}, "electron_density_of_states_mass_mₑ": 10, "effective_density_of_conduction_states_at_300_K_per_cm3": 8.5e+20, "conduction_bottom_at": "near k = (0.32, 0.35, 0.36)", "distance_to_the_next_conduction_band_eV": 0.34, "hole_mass_mₑ": 19, "hole_masses_by_direction_mₑ": {"in the ab plane": 14, "along c": "over 50"}, "hole_density_of_states_mass_mₑ": 26, "effective_density_of_valence_states_at_300_K_per_cm3": 3.4e+21, "valence_top_at": "near k = (0.68, −0.34, 0.14)", "distance_to_the_next_valence_band_eV": 0.22}, "structure": {"cell": {"a": 5.129, "c": 18.313}, "sites": [["K", "3a", 0, 0, 0], ["K", "3a", 0, 0, 0.2876], ["Ni", "3a", 0, 0, 0.4769], ["Te", "3a", 0, 0, 0.8081], ["O", "9b", 0.0036, 0.3906, 0.2014], ["O", "9b", 0.0087, 0.6153, 0.0837]], "relaxed_in": "r²SCAN+U (U = 2.4 eV on Ni)", "starting_structure": "a calculated one from the Open Quantum Materials Database"}, "ground_state": {"method": "r²SCAN+U", "program": "dft", "energy_above_hull_meV_per_atom": 61, "magnetic_order": "none"}, "notes_on_the_results": {"notes": ["The conduction band comes within 0.02 eV of its bottom at a point near k = (0.68, −0.34, 0.14) too.", "Electrons, whose edge lies at a point near k = (0.32, 0.35, 0.36): 2.57 mₑ in the ab plane and 160 along c, with a harmonic mean of 3.82. Their band comes within 0.02 eV of that edge at a point near k = (0.68, −0.34, 0.14), where the gap counts as direct. Their density-of-states mass, with all bands and valleys, is 10.5 mₑ. At the edge's own wavevector, the next band lies 0.55 eV higher. Among the states within 0.1 eV of the edge, that vertical distance falls to about 0.34 eV.", "Holes, whose edge lies at a point near k = (0.68, −0.34, 0.14): 13.7 mₑ in the ab plane and 78 along c, with a harmonic mean of 18.9. Their density-of-states mass, with all bands and valleys, is 26.4 mₑ. At the edge's own wavevector, the next band lies 0.23 eV lower. Among the states within 0.1 eV of the edge, that vertical distance falls to about 0.22 eV.", "HSE06 puts the conduction bottom near k = (0.68, −0.34, 0.14), so the electrons' masses may differ from these.", "HSE06 puts the valence top at zone-boundary point k = (0.5, 0, 0.5), so the holes' masses may differ from these."], "on_the_method": {"known_error": "We have no test on bands as narrow as its electrons' and holes', whose masses depend strongly on the functional and the U, and whose real carriers often hop as small polarons."}}, "run_times": {"this_property": ["r²SCAN+U single point with band energies, 2 runs (10 atoms, 320 k-points): 15 s (bands at 2 k-points) and 19 s (bands at 78 k-points) on 4 vCPUs (Intel Xeon).", "r²SCAN+U single point with band energies, 3 runs (10 atoms, 320 k-points): from 23 s (bands at 276 k-points) to 30 s (bands at 320 k-points) on 16 vCPUs (Intel Xeon), summing to 78 s.", "BoltzTraP2, band interpolation and Boltzmann transport (10 atoms, 6 bands, 322 irreducible k-points): 6 s on 4 vCPUs (AMD EPYC).", "Together these used 23 vCPU-minutes."]}}